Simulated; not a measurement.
{"formula": "Mg3CdO4", "space_group": "Pmn2_1", "property": "thermal expansion", "method": {"name": "the quasi-harmonic approximation to first order (Grüneisen's relation), by finite displacements in r²SCAN", "program": "The DFT code for the forces and stresses, with our own scripts for the phonons and their sums", "known_error": "In our test of r²SCAN on 31 insulators without moments, mostly simple and all bonded in three dimensions, the mean coefficient near 300 K was typically 9% from the measured one, and nine in ten were within 20%, while the seven whose axes were compared, all uniaxial, were typically 1 × 10⁻⁶/K off along an axis and 4 at worst, which a crystal that expands more may exceed."}, "notes": ["The phonons are frozen waves at one special wavevector, in a supercell of 64 atoms, with the crystal pulled and pushed by up to 0.8%.", "The modes and the stiffness are kept as at 0 K, so above 300 K a real crystal's coefficient usually rises further than these do.", "The full quasi-harmonic approximation, which lets the crystal soften as it swells and here, as a simplification, takes each frequency as a straight line in the strain, tends to overshoot in insulators.", "The listed modes are at the volume of 0 K, and their Grüneisen parameters are for pressure from all sides. A single mode's is less sure than a group's, above all at a low frequency.", "Left out are defects, melting and other changes of phase, and any anharmonicity beyond the modes' shift with strain.", "A mean coefficient is over the directions, and at one temperature unless a range is named. The bulk moduli are Reuss's bound. Those at 0 and 300 K are the static lattice's at those temperatures' volumes, so they have only the softening that comes from swelling. The modes are grouped by frequency, and their Grüneisen parameters are weighted by heat capacity. Those, the thermal pressures and any compliances are at the volume of 0 K with zero-point motion, and the mean coefficient is the thermal pressure over three times the modulus there.", "Wavevectors q are in the reciprocal axes of the conventional cell.", "The remaining notes are on the crystal's structure and ground state.", "The gap in r²SCAN is typically 20 to 30% too narrow, by our tests."], "caution": "Some of these results are doubtful; see the notes after them.", "values": {"mean_linear_expansion_at_300_K_1e-6_per_K": 4.9, "expansion_by_axis_at_300_K_1e-6_per_K": {"a": 7.1, "b": 6.1, "c": 1.7}, "thermal_pressure_by_axis_at_300_K_MPa_per_K": {"a": 2.0, "b": 1.9, "c": 1.4}, "compliances_at_0_K_per_TPa": {"S11": 9.15, "S22": 9.15, "S33": 10.3, "S12": -3.27, "S13": -3.41, "S23": -3.33}, "mean_linear_expansion_by_temperature_1e-6_per_K": {"100 K": null, "200 K": 2.9, "300 K": 4.9, "400 K": 6.0, "500 K": 6.6, "700 K": 7.2, "1000 K": 7.5, "1300 K": 7.6}, "mean_linear_expansion_from_300_to_1000_K_1e-6_per_K": 6.8, "fully_quasi_harmonic_expansion_at_300_K_1e-6_per_K": 5.0, "mean_gruneisen_parameter_at_300_K": 0.71, "mean_frequency_by_third_of_the_modes_cm-1": {"lowest": 160, "middle": 394, "highest": 538}, "gruneisen_parameter_by_third_of_the_modes": {"lowest": -0.2, "middle": 1.1, "highest": 1.6}, "part_of_mean_expansion_by_third_of_the_modes_1e-6_per_K": {"lowest": -0.5, "middle": 2.6, "highest": 2.8}, "thermal_pressure_at_300_K_MPa_per_K": 1.7, "zero_point_swelling_percent_of_volume": 0.85, "volume_at_300_K_Å3_per_atom": 12.93, "density_at_300_K_g_per_cm3": 4.0, "static_bulk_modulus_GPa": 120, "bulk_modulus_at_0_K_GPa": 116, "bulk_modulus_at_300_K_GPa": 116, "heat_capacity_at_constant_pressure_at_300_K_J_per_K_mol_atoms": 19.1, "specific_heat_at_300_K_J_per_g_K": 0.611, "calculated_wavevectors": [{"at": "q = (1/4, 1/4, 1/4)", "modes_as_cm-1_and_gruneisen_parameter": [[71, -0.6], [73, -0.7], [85, -0.4], [94, -0.5], [96, -0.4], [104, -0.1], [155, -0.5], [156, -0.2], [181, 0.04], [186, -0.09], [190, 0.09], [207, 0.19], [223, 0.28], [228, 0.13], [247, 0.03], [264, 0.22], [278, 0.27], [308, 0.83], [329, 0.85], [343, 1.03], [364, 0.98], [367, 1.01], [375, 1.13], [377, 1.1], [397, 1.23], [407, 1.28], [434, 1.38], [446, 1.4], [452, 1.45], [457, 1.49], [483, 1.69], [485, 1.69], [496, 1.59], [499, 1.68], [504, 1.77], [509, 1.72], [512, 1.76], [518, 1.77], [524, 1.69], [527, 1.65], [532, 1.76], [534, 1.6], [541, 1.5], [545, 1.47], [559, 1.22], [576, 1.24], [592, 1.19], [638, 1.15]]}]}, "structure": {"cell": {"a": 6.705, "b": 5.798, "c": 5.269}, "sites": [["Mg", "2a", 0, 0.1748, 0], ["Mg", "4b", 0.2488, 0.6642, 0.0006], ["Cd", "2a", 0, 0.8355, 0.5057], ["O", "2a", 0, 0.1978, 0.6256], ["O", "2a", 0, 0.8402, 0.0797], ["O", "4b", 0.2311, 0.3457, 0.127]], "relaxed_in": "r²SCAN", "starting_structure": "a calculated one from the Alexandria database"}, "ground_state": {"method": "r²SCAN", "program": "dft", "energy_above_hull_meV_per_atom": 106, "magnetic_order": "none"}, "notes_on_the_results": {"notes": ["As a check, a set that samples the zone more coarsely (2 special wavevectors, in supercells of up to 32 atoms) gives a mean coefficient of 5.3 × 10⁻⁶/K and a mean Grüneisen parameter of 0.76, both at 300 K. Along an axis the two sets' coefficients differ by up to 1.1 × 10⁻⁶/K. Both sets were chosen by the learned potentials PET-OMAD and PET-MAD, which give 4.1 and 5.4 × 10⁻⁶/K for the mean coefficient at 300 K, on structures that the potentials relaxed and DFT didn't.", "At 100 K these wavevectors give a mean coefficient of 0.0 × 10⁻⁶/K, which may be far off and isn't counted as a result, since they stand poorly for the lowest modes.", "In the coarser set of wavevectors, the Grüneisen parameters of the groups of modes differ by up to 0.13, and their mean frequencies by up to 4%.", "Modes with a negative Grüneisen parameter cancel 12% of what the rest adds to the mean coefficient. In the coarser set that share is 10%.", "In DFT the crystal has no imaginary mode at the wavevectors that were calculated for these numbers, near the volume that zero-point motion gives it. It is stable throughout the zone in the learned potentials PET-OMAD, PET-MAD and PET-OMat, on structures that the potentials relaxed and DFT didn't.", "A separate calculation of its harmonic spectrum, by frozen waves, found no imaginary mode at its own wavevectors.", "The remaining notes are on the crystal's structure and ground state.", "Another structure of this formula, one built by analogy with a form of Ca₃CdO₄, in space group Cmmm, lies 29 meV per atom below the crystal."]}, "run_times": {"this_property": ["The learned potential PET-OMAD, relaxation, and quasi-harmonic phonons in supercells (16-atom unit cell): 3.2 min on 4 vCPUs (AMD EPYC).", "The learned potential PET-MAD, relaxation, and quasi-harmonic phonons in supercells (16-atom unit cell): 4.2 min on 4 vCPUs (AMD EPYC).", "The learned potential PET-OMat, relaxation, and quasi-harmonic phonons in supercells (16-atom unit cell): 3.2 min on 4 vCPUs (AMD EPYC).", "r²SCAN single point, 42 runs (16 atoms, 120 k-points): 20 to 41 s each on 4 vCPUs (Intel Xeon), summing to 21 min.", "r²SCAN single point, 432 runs: from 7 s (32 atoms, 36 k-points) to 1.8 min (64 atoms, 24 k-points) on 16 vCPUs, summing to 3.3 h.", "Together these used 55 vCPU-hours."]}}